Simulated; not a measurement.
{"formula": "V4Zn5", "space_group": "I4/mmm", "property": "shifts of the vibrations at Γ with pressure", "method": {"name": "harmonic modes at Γ, from force constants by displacements in r²SCAN, in cells with 2% less and more volume, with the shape and atoms relaxed, in the same magnetic order", "program": "The DFT code, with our own scripts for the modes and their slopes", "known_error": "In our only test on a metal, Sb, the slope was nearly twice the measured one, while in 14 insulators without moments, half of 62 measured slopes, all under 10 cm⁻¹ per GPa, were met within 0.4."}, "notes": ["A Grüneisen parameter is −d ln ν/d ln V, and a slope is that times the frequency over the bulk modulus, both at zero pressure and 0 K.", "In our tests, two codes' Grüneisen parameters differed by up to 0.15 for lines above 170 cm⁻¹, and mostly by up to 0.4 for those from 90 to 150, and none under 90 was compared. For a line near 90 cm⁻¹ that pressure softens fast, they were −5.9 and −4.4.", "In our tests on 20 non-magnetic metals in r²SCAN, 1.5 times the k-points along each axis changed the highest line's Grüneisen parameter by 3% or less in 18, and by 10 and 14% in the other two.", "The k-points can move a metal's low modes far: in our tests a denser mesh raised one by half in one metal, and made a large imaginary one real in another."], "caution": "Some of these results are doubtful; see the notes after them.", "values": {"highest_mode_slope_cm-1_per_GPa": 5.5, "highest_mode_gruneisen_parameter": 2.08, "least_gruneisen_parameter_of_modes_from_50_cm-1": 0.69, "modes": [{"frequency_cm-1": 91, "symmetry": "Eu", "allowed_in": "infrared", "gruneisen_parameter": 1.4, "slope_cm-1_per_GPa": 1.1, "kinetic_energy_and_motion": "Zn 83%, V 17%"}, {"frequency_cm-1": 137, "symmetry": "A2g", "allowed_in": "neither Raman nor infrared", "gruneisen_parameter": 1.6, "slope_cm-1_per_GPa": 1.9, "kinetic_energy_and_motion": "Zn 77%, V 23%"}, {"frequency_cm-1": 138, "symmetry": "A2u", "allowed_in": "infrared", "gruneisen_parameter": 2.1, "slope_cm-1_per_GPa": 2.5, "kinetic_energy_and_motion": "Zn 92%"}, {"frequency_cm-1": 144, "symmetry": "B1u", "allowed_in": "neither Raman nor infrared", "gruneisen_parameter": 1.9, "slope_cm-1_per_GPa": 2.3, "kinetic_energy_and_motion": "Zn 100%"}, {"frequency_cm-1": 156, "symmetry": "B1g", "allowed_in": "Raman", "gruneisen_parameter": 1.6, "slope_cm-1_per_GPa": 2.2, "kinetic_energy_and_motion": "Zn 80%, V 20%"}, {"frequency_cm-1": 167, "symmetry": "Eg", "allowed_in": "Raman", "gruneisen_parameter": 1.2, "slope_cm-1_per_GPa": 1.8, "kinetic_energy_and_motion": "Zn 81%, V 19%"}, {"frequency_cm-1": 170, "symmetry": "Eu", "allowed_in": "infrared", "gruneisen_parameter": 2.21, "slope_cm-1_per_GPa": 3.3, "kinetic_energy_and_motion": "Zn 99%"}, {"frequency_cm-1": 173, "symmetry": "B2g", "allowed_in": "Raman", "gruneisen_parameter": 1.13, "slope_cm-1_per_GPa": 1.7, "kinetic_energy_and_motion": "Zn 69%, V 31%"}, {"frequency_cm-1": 191, "symmetry": "A1g", "allowed_in": "Raman", "gruneisen_parameter": 1.84, "slope_cm-1_per_GPa": 3.0, "kinetic_energy_and_motion": "Zn 100%"}, {"frequency_cm-1": 197, "symmetry": "B2g", "allowed_in": "Raman", "gruneisen_parameter": 0.69, "slope_cm-1_per_GPa": 1.2, "kinetic_energy_and_motion": "V 69%, Zn 31%"}, {"frequency_cm-1": 203, "symmetry": "A2u", "allowed_in": "infrared", "gruneisen_parameter": 1.7, "slope_cm-1_per_GPa": 3.0, "kinetic_energy_and_motion": "V 53%, Zn 47%"}, {"frequency_cm-1": 225, "symmetry": "Eu", "allowed_in": "infrared", "gruneisen_parameter": 1.65, "slope_cm-1_per_GPa": 3.2, "kinetic_energy_and_motion": "V 53%, Zn 47%"}, {"frequency_cm-1": 231, "symmetry": "Eg", "allowed_in": "Raman", "gruneisen_parameter": 1.28, "slope_cm-1_per_GPa": 2.6, "kinetic_energy_and_motion": "V 81%, Zn 19%"}, {"frequency_cm-1": 244, "symmetry": "B1g", "allowed_in": "Raman", "gruneisen_parameter": 1.09, "slope_cm-1_per_GPa": 2.3, "kinetic_energy_and_motion": "V 80%, Zn 20%"}, {"frequency_cm-1": 250, "symmetry": "A2g", "allowed_in": "neither Raman nor infrared", "gruneisen_parameter": 1.32, "slope_cm-1_per_GPa": 2.9, "kinetic_energy_and_motion": "V 77%, Zn 23%"}, {"frequency_cm-1": 253, "symmetry": "B2u", "allowed_in": "neither Raman nor infrared", "gruneisen_parameter": 1.55, "slope_cm-1_per_GPa": 3.4, "kinetic_energy_and_motion": "V 100%"}, {"frequency_cm-1": 273, "symmetry": "Eu", "allowed_in": "infrared", "gruneisen_parameter": 1.65, "slope_cm-1_per_GPa": 3.9, "kinetic_energy_and_motion": "V 91%"}, {"frequency_cm-1": 304, "symmetry": "A1g", "allowed_in": "Raman", "gruneisen_parameter": 2.08, "slope_cm-1_per_GPa": 5.5, "kinetic_energy_and_motion": "V 100%"}], "bulk_modulus_GPa": 115, "percent_change_of_axes_for_1_percent_of_volume": {"a": 0.3, "c": 0.41}}, "structure": {"cell": {"a": 8.727, "c": 3.244}, "sites": [["V", "8i", 0.3421, 0, 0], ["Zn", "2a", 0, 0, 0], ["Zn", "8h", 0.3304, 0.3304, 0]], "relaxed_in": "r²SCAN", "starting_structure": "a calculated one from the Materials Project"}, "ground_state": {"method": "r²SCAN", "program": "dft", "energy_above_hull_meV_per_atom": 39, "magnetic_order": "antiferromagnetic"}, "notes_on_the_results": {"notes": ["If it's really a metal, free electrons largely hide the infrared lines.", "A separate calculation of its harmonic spectrum, by frozen waves, found no imaginary mode at its own wavevectors.", "The remaining notes are on the crystal's structure and ground state.", "DFT often gives a metal weak moments that the real one lacks, so this one's may not be real."]}, "run_times": {"this_property": ["r²SCAN relaxation in a fixed cell, 5 runs (9 atoms, 768 k-points, spin-polarised): from 18 s (1 step) to 75 s (3 steps) on 16 vCPUs, summing to 3.0 min.", "r²SCAN finite-difference Γ-point phonons with their ground state, 3 runs (9 atoms, 768 k-points, spin-polarised): 10 to 12 min each on 16 vCPUs (AMD EPYC), summing to 34 min.", "Together these used 9.9 vCPU-hours."]}}